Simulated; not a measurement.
{"formula": "Sr2Ir2ZnGa", "space_group": "Ibam", "property": "relaxed structure and formation energy", "method": {"name": "r²SCAN", "program": "our DFT code", "known_error": "On alloys and other crystals with few anions or none in our tests, it missed measured formation enthalpies by 0.05 eV per atom and volumes by 1.5% on average. Its competing phases and elements may have used any of our builds. Put on one zero, their energies agreed within 0.13 meV per atom in nine of ten, but about one magnetic run in fifty ended in another state."}, "notes": ["A learned potential took the relaxation's first steps, and DFT finished it. No distortion of lower symmetry was looked for, except any that an order of spins or orbitals brings, so the crystal may be unstable against one.", "The values with spin–orbit coupling rest on a further run, with no atom moved. All the others leave it out. In our tests on six compounds, our DFT code and VASP differed by 0.01 eV per atom on average in the coupling's effect on the formation energy.", "The hull is built from a list of measured and predicted phases of these elements, in the same method. Most of those were relaxed by a learned potential and then loosely by DFT, which in a few left the potential's cell as it was.", "In our tests the cohesive energies of 22 transition metals missed by 0.4 eV per atom on average, and a compound carries its elements' errors in proportion.", "The states at the Fermi level are averaged over about 0.1 eV.", "The formation energy is relative to fcc Sr (ferromagnetic in r²SCAN, unlike the real metal; the moments lower that metal by about 8 meV per Sr atom), fcc Ir, hcp Zn and α-Ga.", "Our list of phases has no other structure of this formula, so none was compared."], "values": {"formation_energy_eV_per_atom": -0.417, "energy_above_hull_meV_per_atom": 73, "cohesive_energy_eV_per_atom": 4.11, "band_gap_eV": 0.0, "states_at_fermi_level_per_eV_per_atom": 0.21, "unenhanced_sommerfeld_coefficient_mJ_per_K2_per_mol_of_atoms": 0.5, "density_g_per_cm3": 8.59, "volume_Å3_per_atom": 22.39, "magnetic_order": "none", "formation_energy_with_spin_orbit_eV_per_atom": -0.39, "band_gap_with_spin_orbit_eV": 0.0, "states_at_fermi_level_with_spin_orbit_per_eV_per_atom": 0.23, "dimensions_of_bonding": 3, "is_polar": false, "nearest_neighbours_Å": {"Ir–Ga": 2.51, "Ir–Zn": 2.57, "Sr–Zn": 3.21}, "neighbours": {"Sr": "2 Zn at 3.21 Å, 2 Ga at 3.23 Å, 6 Ir at 3.26 to 3.63 Å and 4 Sr at 3.83 Å", "Ir": "2 Ga at 2.51 Å, 2 Zn at 2.57 Å and 5 Sr (1 at 3.26, 2 at 3.30 and 2 at 3.32 Å)", "Zn": "4 Ir at 2.57 Å, 2 Ga at 3.10 Å, 2 Zn at 3.11 Å and 4 Sr at 3.21 Å", "Ga": "4 Ir at 2.51 Å, 2 Zn at 3.10 Å, 2 Ga at 3.11 Å and 4 Sr at 3.23 Å"}, "shortest_distances_of_other_pairs_Å": {"Ir–Ir": 3.93}, "lowest_mixture_of_other_formulas": [{"formula": "SrIrGa", "space_group": "P4/nmm", "share_of_atoms": 0.5, "formation_energy_eV_per_atom": -0.608, "structure_is_from": "OQMD"}, {"formula": "Sr3Ir3Zn", "space_group": "Cmcm", "share_of_atoms": 0.292, "formation_energy_eV_per_atom": -0.37, "structure_is_from": "Alexandria"}, {"formula": "SrIrZn3", "space_group": "P4/nmm", "share_of_atoms": 0.208, "formation_energy_eV_per_atom": -0.379, "structure_is_from": "OQMD"}], "energy_above_that_mixture_meV_per_atom": 73}, "structure": {"cell": {"a": 6.209, "b": 13.908, "c": 6.222}, "sites": [["Sr", "8j", 0.2467, 0.1696, 0], ["Ir", "8j", 0.2412, 0.4085, 0], ["Zn", "4a", 0, 0, 0.25], ["Ga", "4b", 0.5, 0, 0.25]], "relaxed_in": "r²SCAN", "before_relaxation": {"source": "a calculated one from the Alexandria database", "space_group": "Ibam", "cell": {"a": 6.236, "b": 14.101, "c": 6.25}, "sites": [["Sr", "8j", 0.2457, 0.1696, 0], ["Ir", "8j", 0.2401, 0.4061, 0], ["Zn", "4a", 0, 0, 0.25], ["Ga", "4b", 0.5, 0, 0.25]]}}, "notes_on_the_results": {"notes": ["No lower state came from starting with parallel spins.", "Its electrons could fill whole bands, but these overlap the next by at least 1.34 eV."]}, "run_times": {"relaxation_and_ground_state": ["The learned potential PET-MAD, first guess at the structure, which DFT may not use (12 atoms): 9 s on 4 vCPUs (Intel Xeon).", "Our DFT code, r²SCAN single point, 5 runs (12 atoms): from 7 s (128 k-points, light settings) to 37 s (320 k-points) on 4 vCPUs, summing to 84 s.", "Our DFT code, r²SCAN relaxation (12 atoms, 147 k-points, 6 steps): 9 s on 16 vCPUs (AMD EPYC).", "Our DFT code, r²SCAN single point with band energies (12 atoms, 200 k-points, bands at 169 k-points): 14 s on 16 vCPUs (AMD EPYC).", "Our DFT code, r²SCAN single point with density of states (12 atoms, 75 k-points, 600-point k-mesh for the density of states): 13 s on 16 vCPUs (AMD EPYC).", "Our DFT code, r²SCAN+SOC single point with density of states (12 atoms, 75 k-points, 600-point k-mesh for the density of states): 45 s on 16 vCPUs (Intel Xeon).", "Together these used 28 vCPU-minutes."]}}